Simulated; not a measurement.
{"formula": "InAl3P4", "space_group": "P-43m", "property": "a dopant's or impurity's charge states, levels and formation energy", "of": {"defect": "Sb on In's site"}, "series": ["Guests on In's site in InAl3P4 (P-43m)", "Sb on In's site in different crystals"], "results": {"r²SCAN": {"method": {"name": "r²SCAN supercell at one k-point, searched from several starting structures in PBEsol, corrected for its size, and set against HSE06's band edges, with the energies of the states that are stable or nearly so from a larger supercell of 96 atoms", "program": "VASP 6.6.1 for the supercells and the alignment of the band edges, and our DFT code for the host's permittivities, gap in HSE06 and competing phases, with our own scripts for the search, the relaxations and the size correction", "known_error": "As it's run here, against 16 measured levels of s and p elements on a site (12 in Si or Ge), this method was 0.09 eV off on average, or 7% of the gap (34% at worst), where guessing mid-gap is 31% off. That passed our mark. It gave no value for 2 more. The tests of the method as it's run here weren't blind: the calculation, and our rules for which values count, were refined after results on those cases had been seen, though nothing was fitted to them. Formation energies were checked only for 8 interstitial 3d metals in Si, and were 0.43 eV (16%) from measured ones on average, and mostly too low.", "formation_energies": "They are VASP's, all raised by 0.01 eV, which is our DFT code's difference from it on single points at a charge of +1, each with its own elements. That is because VASP's PAW files here are lighter."}, "values": {"host_band_gap_in_HSE06_eV": 2.4, "stable_charges": [2, 1, 0, -1], "transition_levels": [{"charges": "+2/+1", "above_valence_band_eV": 1.17, "below_conduction_band_eV": 1.24}, {"charges": "+1/0", "above_valence_band_eV": 1.66, "below_conduction_band_eV": 0.75}, {"charges": "0/-1", "above_valence_band_eV": 2.4, "below_conduction_band_eV": 0.01}], "formation_energy_with_fermi_level_at_valence_band_top_eV": {"+2": -0.86, "+1": 0.3, "0": 1.96, "-1": 4.36, "-2": 7.04}, "formation_energy_with_fermi_level_in_mid_gap_eV": 1.51, "growth_for_these_energies": {"favours_the_defect": "most", "chemical_potentials_from_elements_at_0_K_eV": {"Sb": 0.0, "In": -0.76}, "in_equilibrium_with": ["the phases into which the crystal would decompose, in its place", "elemental P", "elemental Sb", "solid InP from the Materials Project"]}, "unpaired_electrons": {"+2": 0, "+1": 1, "0": 0, "-1": 1}}, "bader_charges": {"method": "Bader's partition of r²SCAN's density in our DFT code, on VASP's structures and spins, in units of e. They are usually much smaller than formal charges.", "by_the_cell's_charge": {"+2": {"guest": 0.87, "atom_that_it_replaces": 0.95, "nearest_neighbours": [{"element": "P", "count": 4, "mean_charge": -1.55, "in_the_perfect_crystal": -1.89}]}, "+1": {"guest": 0.78, "atom_that_it_replaces": 0.95, "nearest_neighbours": [{"element": "P", "count": 4, "mean_charge": -1.69, "in_the_perfect_crystal": -1.89}]}, "0": {"guest": 0.74, "atom_that_it_replaces": 0.95, "nearest_neighbours": [{"element": "P", "count": 4, "mean_charge": -1.83, "in_the_perfect_crystal": -1.89}]}, "−1": {"guest": 0.43, "atom_that_it_replaces": 0.95, "nearest_neighbours": [{"element": "P", "count": 4, "mean_charge": -1.89, "in_the_perfect_crystal": -1.89}]}}}, "second_code": {"method": "Our DFT code repeated the stable states in r²SCAN as single points on VASP's structures and spins, with its own PAW files and its own energies of the elements. It then searched each for a lower electronic state, with the spin free and the atoms held. The structures, the band edges, any change in a larger supercell and any hydrogen-like estimate are taken from the first calculation, so those aren't checked.", "levels_above_valence_band": {"(+2/+1)": {"VASP_eV": 1.17, "dft_eV": 1.2, "difference_as_percent_of_the_gap": 1.2}, "(+1/0)": {"VASP_eV": 1.66, "dft_eV": 1.66, "difference_as_percent_of_the_gap": 0.3}, "(0/−1)": {"VASP_eV": 2.4, "dft_eV": 2.39, "difference_as_percent_of_the_gap": -0.3}}, "formation_energy_from_the_elements_in_mid_gap": {"VASP_eV": 2.25, "dft_eV": 2.26, "difference_as_percent": 0.4}, "search_by_charge": {"+2": "It found no state more than 0.05 eV lower.", "+1": "It found no state more than 0.05 eV lower.", "0": "It found no state more than 0.05 eV lower.", "−1": "It found no state more than 0.05 eV lower."}}, "g0w0": {"method": "Our DFT code ran G₀W₀ from r²SCAN, without spin–orbit coupling, on the host's own cell, with a k-mesh of 3×3×3, and on the defect's closed shells, with the supercell's 48 sites and one k-point. A closed shell's quasiparticle gives the level with the atoms held, and our own code corrects that for the cell's size, taking its charge as a point. VASP's energy of the relaxation that follows is added where an electron leaves, and subtracted where one arrives. A level that takes several electrons at once is the mean of its steps. These levels weren't converged in the cell's size or checked against measurements, and a d or f level can depend strongly on the functional from which G₀W₀ starts.", "host's_gap_eV": 2.68, "levels": {"(+2/+1)": {"r²SCAN's_level_as_percent_of_HSE06's_gap": 49, "G₀W₀'s_level_above_its_valence_band_eV": 1.31, "as_percent_of_its_gap": 49, "steps": [{"from_charge": 2, "to_charge": 1, "G₀W₀'s_level_with_the_atoms_held_eV": 1.63, "r²SCAN's_relaxation_energy_eV": 0.28, "change_in_a_larger_supercell_eV": -0.05}]}, "(+1/0)": {"r²SCAN's_level_as_percent_of_HSE06's_gap": 69, "G₀W₀'s_level_above_its_valence_band_eV": 1.78, "as_percent_of_its_gap": 66, "steps": [{"from_charge": 0, "to_charge": 1, "G₀W₀'s_level_with_the_atoms_held_eV": 1.61, "r²SCAN's_relaxation_energy_eV": 0.21, "change_in_a_larger_supercell_eV": -0.04}]}, "(0/−1)": {"r²SCAN's_level_as_percent_of_HSE06's_gap": 100, "G₀W₀'s_level_above_its_valence_band_eV": 2.58, "as_percent_of_its_gap": 96, "steps": [{"from_charge": 0, "to_charge": -1, "G₀W₀'s_level_with_the_atoms_held_eV": 2.85, "r²SCAN's_relaxation_energy_eV": 0.26, "change_in_a_larger_supercell_eV": -0.01}]}}}}, "HSE06": {"method": {"name": "HSE06 supercell at one k-point, with the atoms relaxed from where r²SCAN left them after a search in PBEsol, and corrected for its size, with r²SCAN's changes of energy in a larger supercell of 96 atoms", "program": "Our DFT code, after the semilocal runs in VASP 6.6.1, with our own scripts for the search, the relaxations and the size correction", "known_error": "As it's run here, against 18 measured levels of s and p elements on a site (13 in Si or Ge), this method was 0.08 eV off on average, or 9% of the gap (36% at worst), and mostly too high, where guessing mid-gap is 32% off. That passed our mark. The tests of the method as it's run here weren't blind: the calculation, and our rules for which values count, were refined after results on those cases had been seen, though nothing was fitted to them."}, "values": {"host_band_gap_eV": 2.4, "stable_charges": [2, 1, 0, -1], "transition_levels": [{"charges": "+2/+1", "above_valence_band_eV": 1.26, "below_conduction_band_eV": 1.14}, {"charges": "+1/0", "above_valence_band_eV": 1.66, "below_conduction_band_eV": 0.74}, {"charges": "0/-1", "above_valence_band_eV": 2.32, "below_conduction_band_eV": 0.08}], "capture_of_a_carrier": {"charge_before": 1, "captures": "hole", "zero_phonon_line_eV": 1.26, "relaxation_energy_eV": 0.25, "mean_phonon_energy_meV": 42, "huang_rhys_factor": 6.1, "classical_barrier_to_nonradiative_capture_eV": 0.99, "emission_peak_if_radiative_eV": 1.0, "emission_width_at_300_K_eV": 0.3}}}, "DD-RSH-CAM": {"method": {"name": "DD-RSH-CAM supercell at one k-point, with the atoms relaxed from where r²SCAN left them after a search in PBEsol, and corrected for its size, with r²SCAN's changes of energy in a larger supercell of 96 atoms", "program": "Our DFT code, after the semilocal runs in VASP 6.6.1, with our own scripts for the search, the relaxations and the size correction", "known_error": "As it's run here, against 16 measured levels of s and p elements on a site (13 in Si or Ge), this method was 0.10 eV off on average, or 10% of the gap (42% at worst), and mostly too high, where guessing mid-gap is 31% off. That passed our mark. It gave no value for 2 more. The tests of the method as it's run here weren't blind: the calculation, and our rules for which values count, were refined after results on those cases had been seen, though nothing was fitted to them."}, "values": {"host_band_gap_eV": 2.55, "stable_charges": [2, 1, 0, -1], "transition_levels": [{"charges": "+2/+1", "above_valence_band_eV": 1.39, "below_conduction_band_eV": 1.16}, {"charges": "+1/0", "above_valence_band_eV": 1.79, "below_conduction_band_eV": 0.76}, {"charges": "0/-1", "above_valence_band_eV": 2.39, "below_conduction_band_eV": 0.16}]}}}, "formation_energy_from_the_elements_in_mid_gap": {"about": "The guest comes from its element at 0 K, and any atom that it replaces returns to its own, so no compound limits their chemical potentials. The Fermi level is in the middle of HSE06's gap, and each method has its own lowest charge there. The elements have r²SCAN's structures and magnetic orders in each method, but for weak moments and moves worth under 0.05 eV, and any change that r²SCAN found in a larger supercell is added in each. Unless it's noted otherwise, the r²SCAN and rev-vdW-DF2 values are VASP's, shifted by our DFT code's difference from it on single points in r²SCAN. The HSE06 value comes from the same code and supercells as its levels, with no dispersion forces. The rev-vdW-DF2 value comes from single points in VASP on r²SCAN's structures and spins, at each charge within 0.5 eV of the lowest in r²SCAN. HSE06's and rev-vdW-DF2's formation energies haven't been checked against measurements. The charge in mid-gap is +1 in r²SCAN, +2 in HSE06, +1 in rev-vdW-DF2.", "r²SCAN": {"program": "VASP, shifted towards our DFT code", "charge": 1, "energy_eV": 2.26}, "HSE06": {"program": "our DFT code", "charge": 2, "energy_eV": 2.2, "by_charge_with_fermi_level_at_valence_band_top_eV": {"+2": -0.2, "+1": 1.06, "0": 2.72, "−1": 5.04}}, "rev-vdW-DF2": {"program": "VASP, shifted towards our DFT code", "charge": 1, "energy_eV": 1.96}, "agreement": {"on_the_sign": "they agree", "spread_eV": 0.3, "spread_as_percent_of_the_mean_size": 14}}, "explaining_quantities": {"about": "These are for the first supercell, and the charges that came out stable, except those whose energy is only an estimate. Each functional relaxes from the last one's structure, and stops once it's predicted to gain under 8 meV more (16 in r²SCAN, after its first step), so distances may be a few hundredths of an Å off its own minimum, or still the last one's. One k-point can split bonds that should be equal, by as much as 6% for a soft centre in a narrow gap, and so a splitting of that size doesn't show a real distortion. A guest's move off its site may be false too. Orbitals are Kohn–Sham ones at the supercell's one k-point, which misses the band edges, and count from that functional's own valence-band top with no correction for the cell's charge, so they aren't transition levels. The nearest atoms needn't all be bonded.", "host_band_edges_on_r²SCAN's_structure_with_the_mean_potentials_aligned": {"r²SCAN": {"valence_band_top_eV": 0.0, "conduction_band_bottom_eV": 2.06}, "HSE06": {"valence_band_top_eV": -0.28, "conduction_band_bottom_eV": 2.12}}, "host_static_permittivity_in_r²SCAN_principal_values": [10.2, 10.2, 10.2], "r²SCAN": {"moments_and_shares": "within VASP's atomic spheres", "nearest_atoms_of_the_replaced_atom_Å": {"P": [2.52, 2.52, 2.52, 2.52]}, "by_charge": {"+2": {"no_atom_moved_in_this_functional": true, "nearest_atoms_Å": {"P": [2.5, 2.5, 2.5, 2.5]}, "guest_off_its_site_Å": 0.01, "largest_move_of_a_host_atom_Å": 0.07, "the_cell's_moment_μB": 0, "highest_filled_orbital": {"eV": -0.54, "percent_on_the_guest": 0}, "lowest_empty_orbital": {"eV": 1.51, "percent_on_the_guest": 28}}, "+1": {"nearest_atoms_Å": {"P": [2.6, 2.6, 2.6, 2.6]}, "guest_off_its_site_Å": 0.01, "largest_move_of_a_host_atom_Å": 0.08, "the_cell's_moment_μB": 1, "moment_on_the_guest_μB": 0.09, "highest_filled_orbital": {"eV": 1.21, "percent_on_the_guest": 25}, "lowest_empty_orbital": {"eV": 1.65, "percent_on_the_guest": 26}}, "0": {"nearest_atoms_Å": {"P": [2.67, 2.67, 2.68, 2.68]}, "guest_off_its_site_Å": 0.01, "largest_move_of_a_host_atom_Å": 0.16, "the_cell's_moment_μB": 0, "highest_filled_orbital": {"eV": 1.43, "percent_on_the_guest": 24}, "lowest_empty_orbital": {"eV": 2.24, "percent_on_the_guest": 18}}, "-1": {"nearest_atoms_Å": {"P": [2.59, 2.6, 2.62, 3.13]}, "guest_off_its_site_Å": 0.83, "largest_move_of_a_host_atom_Å": 0.25, "the_cell's_moment_μB": 1, "moment_on_the_guest_μB": 0.18, "highest_filled_orbital": {"eV": 1.62, "percent_on_the_guest": 36}, "lowest_empty_orbital": {"eV": 2.05, "percent_on_the_guest": 35}}}}, "HSE06": {"moments_and_shares": "Hirshfeld's and Voronoi's, in our DFT code", "nearest_atoms_of_the_replaced_atom_Å": {"P": [2.52, 2.52, 2.52, 2.52]}, "by_charge": {"+2": {"nearest_atoms_Å": {"P": [2.5, 2.5, 2.5, 2.5]}, "guest_off_its_site_Å": 0.01, "largest_move_of_a_host_atom_Å": 0.07, "the_cell's_moment_μB": 0, "highest_filled_orbital": {"eV": -0.57, "percent_on_the_guest": 0}, "lowest_empty_orbital": {"eV": 2.02, "percent_on_the_guest": 14}}, "+1": {"nearest_atoms_Å": {"P": [2.57, 2.57, 2.58, 2.58]}, "guest_off_its_site_Å": 0.01, "largest_move_of_a_host_atom_Å": 0.06, "the_cell's_moment_μB": 1, "moment_on_the_guest_μB": 0.11, "highest_filled_orbital": {"eV": 1.43, "percent_on_the_guest": 14}, "lowest_empty_orbital": {"eV": 2.12, "percent_on_the_guest": 13}}, "0": {"nearest_atoms_Å": {"P": [2.64, 2.65, 2.65, 2.65]}, "guest_off_its_site_Å": 0.01, "largest_move_of_a_host_atom_Å": 0.14, "the_cell's_moment_μB": 0, "highest_filled_orbital": {"eV": 1.58, "percent_on_the_guest": 13}, "lowest_empty_orbital": {"eV": 2.62, "percent_on_the_guest": 10}}, "-1": {"nearest_atoms_Å": {"P": [2.57, 2.58, 2.61, 3.11]}, "guest_off_its_site_Å": 0.87, "largest_move_of_a_host_atom_Å": 0.28, "the_cell's_moment_μB": 1, "moment_on_the_guest_μB": 0.26, "highest_filled_orbital": {"eV": 1.76, "percent_on_the_guest": 22}, "lowest_empty_orbital": {"eV": 2.44, "percent_on_the_guest": 18}}}}, "DD-RSH-CAM": {"moments_and_shares": "Hirshfeld's and Voronoi's, in our DFT code", "nearest_atoms_of_the_replaced_atom_Å": {"P": [2.52, 2.52, 2.52, 2.52]}, "by_charge": {"+2": {"nearest_atoms_Å": {"P": [2.5, 2.5, 2.5, 2.5]}, "guest_off_its_site_Å": 0.01, "largest_move_of_a_host_atom_Å": 0.08, "the_cell's_moment_μB": 0, "highest_filled_orbital": {"eV": -0.57, "percent_on_the_guest": 0}, "lowest_empty_orbital": {"eV": 2.25, "percent_on_the_guest": 14}}, "+1": {"nearest_atoms_Å": {"P": [2.57, 2.57, 2.57, 2.57]}, "guest_off_its_site_Å": 0.01, "largest_move_of_a_host_atom_Å": 0.05, "the_cell's_moment_μB": 1, "moment_on_the_guest_μB": 0.12, "highest_filled_orbital": {"eV": 1.47, "percent_on_the_guest": 14}, "lowest_empty_orbital": {"eV": 2.34, "percent_on_the_guest": 13}}, "0": {"nearest_atoms_Å": {"P": [2.64, 2.64, 2.64, 2.65]}, "guest_off_its_site_Å": 0.01, "largest_move_of_a_host_atom_Å": 0.13, "the_cell's_moment_μB": 0, "highest_filled_orbital": {"eV": 1.61, "percent_on_the_guest": 13}, "lowest_empty_orbital": {"eV": 2.78, "percent_on_the_guest": 9}}, "-1": {"nearest_atoms_Å": {"P": [2.57, 2.57, 2.6, 3.09]}, "guest_off_its_site_Å": 0.86, "largest_move_of_a_host_atom_Å": 0.3, "the_cell's_moment_μB": 1, "moment_on_the_guest_μB": 0.24, "highest_filled_orbital": {"eV": 1.78, "percent_on_the_guest": 21}, "lowest_empty_orbital": {"eV": 2.64, "percent_on_the_guest": 17}}}}}, "structure": {"host": {"relaxed_in": "r²SCAN", "relaxed_by": "our DFT code", "cell": {"a": 5.579}, "sites": [["In", "1a", 0, 0, 0], ["Al", "3c", 0, 0.5, 0.5], ["P", "4e", 0.261, 0.261, 0.261]], "starting_structure": "an ordered model of a disordered alloy, made by putting other elements into a structure from the Materials Project or the Crystallography Open Database and relaxing it with the learned potential PET-OMat"}, "defect_in_r²SCAN": {"supercell_vectors_Å": [[-5.579, -5.579, 5.579], [-5.579, 5.579, 5.579], [-5.579, 0.0, -11.159]], "the_16_nearest_atoms_from_the_guest_by_charge_Å": {"+2": [["P", -1.45, 1.44, -1.44], ["P", -1.45, -1.44, 1.45], ["P", 1.45, 1.44, 1.44], ["P", 1.45, -1.44, -1.45], ["Al", -0.06, -2.79, -2.8], ["Al", 0.06, -2.79, 2.8], ["Al", -2.81, -2.8, -0.06], ["Al", 2.81, -2.8, 0.06], ["Al", 0.04, 2.8, -2.82], ["Al", -0.04, 2.8, 2.82], ["Al", -2.81, -0.05, -2.81], ["Al", -2.81, 0.06, 2.82], ["Al", -2.82, 2.81, 0.05], ["Al", 2.82, -0.05, 2.81], ["Al", 2.82, 2.81, -0.05], ["Al", 2.81, 0.06, -2.82]], "+1": [["P", 1.5, -1.5, -1.51], ["P", -1.51, 1.5, -1.49], ["P", -1.51, -1.49, 1.5], ["P", 1.5, 1.51, 1.5], ["Al", 2.8, -2.8, 0.03], ["Al", 0.02, -2.8, 2.81], ["Al", -0.04, -2.8, -2.81], ["Al", 2.81, -0.01, 2.81], ["Al", 2.81, 0.04, -2.82], ["Al", -2.82, -2.8, -0.03], ["Al", 0.01, 2.82, -2.82], ["Al", -2.82, 0.04, 2.82], ["Al", 2.81, 2.82, -0.02], ["Al", -0.02, 2.82, 2.82], ["Al", -2.82, -0.02, -2.82], ["Al", -2.82, 2.82, 0.02]], "0": [["P", -1.54, 1.54, -1.54], ["P", 1.53, -1.54, -1.56], ["P", -1.56, -1.55, 1.53], ["P", 1.54, 1.57, 1.54], ["Al", 0.0, -2.81, 2.8], ["Al", 2.81, 0.01, 2.8], ["Al", 2.81, -2.81, 0.0], ["Al", -2.82, 0.02, 2.8], ["Al", 2.8, 0.02, -2.82], ["Al", -0.02, -2.81, -2.82], ["Al", -0.01, 2.83, 2.8], ["Al", -2.83, -2.81, -0.02], ["Al", 0.0, 2.82, -2.82], ["Al", -2.82, 0.01, -2.82], ["Al", 2.81, 2.83, -0.01], ["Al", -2.82, 2.82, 0.0]], "-1": [["P", 2.11, -1.07, -1.04], ["P", -1.04, -1.09, 2.12], ["P", -1.06, 2.15, -1.07], ["P", 1.81, 1.82, 1.8], ["Al", -2.28, 0.49, -2.29], ["Al", -2.29, -2.3, 0.48], ["Al", 0.5, -2.3, -2.3], ["P", -0.96, -0.97, -3.64], ["P", -3.63, -0.98, -0.99], ["P", -0.96, -3.65, -0.98], ["Al", -2.3, 0.51, 3.31], ["Al", 3.31, 0.52, -2.32], ["Al", -2.33, 3.34, 0.51], ["Al", 0.53, -2.34, 3.34], ["Al", 3.34, -2.33, 0.52], ["Al", 0.51, 3.34, -2.35]]}}}, "notes": {"on all the methods": ["Charges from +2 to −2 were calculated, in a supercell of 48 atoms whose images lie 9.7 Å apart. There, at one mean-value k-point, away from Γ, VASP relaxed 66 defect structures with PBEsol, and then, with r²SCAN, the best at each charge that the defect held. A relaxation stops, often at its first step in the second functional, once it is predicted to gain under 4 meV more in the first or 8 meV in the second (16 after its first step), and that gain is counted. One that runs out of steps may have up to 50 meV left. The size correction (after Kumagai and Oba) uses a static permittivity of 10.2. Of the structures in PBEsol, 44 began from random distortions, at charges of +2, +1, 0, −1 and −2. Where PBEsol left other forms near the best there, the lowest few were relaxed in r²SCAN too. Last, five in PBEsol began from the best structure of a nearby charge. That stage found no clearly lower state that is counted.", "Only the nearest neighbours are listed, so longer bonds may be left out.", "Every value leaves out spin–orbit coupling, which in r²SCAN narrows the host's gap by 0.04 eV (2%).", "The host was relaxed with its symmetry kept. On a coarser k-mesh that both codes took, VASP's gap with the supercell's PAW files differs from our DFT code's in HSE06 by +0.001 eV (+0.1%), and in DD-RSH-CAM by +0.004 eV (+0.1%).", "DD-RSH-CAM's share of exact exchange comes from the electronic permittivity in r²SCAN, and wasn't made self-consistent. Fitted to the screening in the random-phase approximation on r²SCAN's bands, its inverse range is 1.23 Å⁻¹.", "The search can still miss a lower structure. In 91 settled defects of a random sample, twelve further random starting structures at each charge that they held lowered the least energy at some Fermi level by over 0.1 eV in 11, in r²SCAN's first supercell. The median of those falls was 0.4 eV (17% of the gap), and the largest 1.9 eV. Counting unstable charges too, 27 of 424 states fell by over 0.1 eV. This record's values include no such further random structures.", "To scale any error here, 0.1 eV is 4.2% of this crystal's gap in HSE06. The tests and other runs of ours that the methods' notes cite mostly used earlier builds of the programs."], "on r²SCAN": ["Aligned by the mean electrostatic potential, HSE06's valence-band top lies 0.28 eV below r²SCAN's, and its conduction-band bottom 0.06 eV above r²SCAN's, whose gap is 2.06 eV with the supercell's settings. Unless it is said below, a deep level stays put while those edges move, so its depth changes by that edge's shift.", "With r²SCAN, VASP also relaxed the states that are stable or nearly so in a larger supercell, of 96 atoms whose images lie 13.7 Å apart, and corrected them likewise. That changed their energies by +0.01 eV at +2, −0.04 eV at +1, −0.07 eV at 0, −0.08 eV at −1 and −0.02 eV at −2. The results include those changes, while the structures and the relaxation that follows a capture are the first cell's. Any other charge takes the change of the nearest one that was repeated. Counting from the valence-band top, the first cell alone gave (+2/+1) at 1.21 eV; (+1/0) at 1.70 eV.", "At a charge of +2, it has 4 P at 2.50 Å, where In had 4 P at 2.52 Å. At a charge of +1, with one unpaired electron and 81% of the atoms' spin on four P and one Sb, it has 4 P at 2.60 Å, where In had 4 P at 2.52 Å. At a charge of 0, it has 4 P at 2.67 Å, where In had 4 P at 2.52 Å. At a charge of −1, with one unpaired electron and 40% of the atoms' spin on one Sb, it has 4 P at 2.59 to 3.13 Å, where In had 4 P at 2.52 Å, and lies 0.8 Å off the site.", "These energies put the crystal 12 meV per atom above its competing phases of other formulas, which is within the functional's error, so it is taken as level with them, which narrows the chemical potentials' range or fixes them.", "The atoms then move, by 1.6 amu^½ Å in mass-weighted distance, and give 0.28 eV to phonons, so the emission peaks at 0.96 eV. Of that relaxation, 0.06 eV is the correction for the cell's size, mostly for the ions' polarisation beyond it. The motion and its forces are only those within the cell. By the forces that set off that motion, the phonons' mean energy is 40 meV, and so the Huang–Rhys factor is 6.9. That makes the band 0.25 eV wide at half its height in the cold, and 0.31 eV at 300 K. The two states' parabolas cross 0.83 eV up, which is the classical barrier to capture without light. Any error in HSE06's gap passes into these energies. Stiff modes rule the phonons' mean energy, so the Huang–Rhys factor is a lower bound. In our tests of an earlier version of this method in GaN, emission peaks were 0.15 to 0.9 eV too low, or 4 to 26% of its gap.", "With the Fermi level less than 0.43 eV above the valence-band top its energy is below zero, so it would form until it had pushed the Fermi level back.", "At a charge of −2, where it isn't stable, the last carriers may be the band's own, which only so small a cell holds near the defect. The level (0/−1) lies inside r²SCAN's own conduction band, and would leave the gap if it moved with that edge to HSE06's. The level (0/−1) lies so near the conduction-band bottom that the charge −1 may not be stable. HSE06 often makes so wide a gap too narrow, by a few tenths of an eV or, in the widest, by over 2 eV, so levels may lie further from one edge or both than is given, and one just inside the true gap may be missed. The edges' error also passes into the formation energies of charged states, and of those with a shallow or localised carrier.", "The chemical potentials rest on energies at 0 K in r²SCAN, by our DFT code, of the elements, the host and any competing phases, each relaxed within its symmetry and searched for lower magnetic states in small cells. Those phases were picked from lists of known and predicted crystals by earlier calculations and learned potentials' estimates, so one may have been missed. Unmeasured cells that seem to be only the host with a little of the guest weren't counted."], "on HSE06": ["Our DFT code then relaxed the perfect cell and five of the defect's structures in HSE06, on the same lattice. The perfect cell's atoms moved by up to 0.01 Å, which gained 0.00 eV, and the defect's structures were given the same moves beforehand. The valence-band top and the gap of 2.40 eV are HSE06's by our DFT code for the crystal's own cell, whose atoms were relaxed likewise, but on a k-mesh and with its symmetry kept. That hardly changed the gap.", "At each structure's end our DFT code searched for a lower electronic state, with the net spin free. The atoms were held in that search, so it can miss a state that is lower only once they have moved. For the states that count it found none more than 0.03 eV lower.", "With r²SCAN, VASP also relaxed the states that are stable or nearly so in a larger supercell, of 96 atoms whose images lie 13.7 Å apart, and corrected them likewise. That changed their energies by +0.01 eV at +2, −0.04 eV at +1, −0.07 eV at 0, −0.08 eV at −1 and −0.02 eV at −2. HSE06 wasn't run in that cell, and its energies at those charges are given the same changes. Any other charge takes the change of the nearest one that was repeated.", "As the Fermi level rises through the gap, the defect's charge goes from +2 to +1, then 0, then −1. (+2/+1) lies 1.26 eV above the valence-band top and 1.14 eV below the conduction-band bottom. (+1/0) lies 1.66 eV above the valence-band top and 0.74 eV below the conduction-band bottom. (0/−1) lies 2.32 eV above the valence-band top and 0.08 eV below the conduction-band bottom.", "Counting from the valence-band top, the study from r²SCAN's energies, in the same gap, has (+2/+1) at 1.17 eV; (+1/0) at 1.66 eV; (0/−1) at 2.40 eV.", "At a charge of +2, it has 4 P at 2.50 Å, where In had 4 P at 2.52 Å. At a charge of +1, with one unpaired electron and 67% of the atoms' spin on four P and one Sb, it has 4 P at 2.57 Å, where In had 4 P at 2.52 Å. At a charge of 0, it has 4 P at 2.65 Å, where In had 4 P at 2.52 Å. At a charge of −1, with one unpaired electron and 36% of the atoms' spin on one Sb and one P, it has 4 P at 2.57 to 3.11 Å, where In had 4 P at 2.52 Å, and lies 0.9 Å off the site.", "The defect's own relaxation in HSE06 gained 0.00 eV at +2, 0.01 eV at +1, 0.01 eV at 0, 0.01 eV at −1 and 0.01 eV at −2.", "At a charge of +1 the defect can capture a hole from the valence-band top, which frees 1.26 eV. The atoms then move, by 1.1 amu^½ Å in mass-weighted distance, and give 0.25 eV to phonons, so the emission peaks at 1.00 eV. Of that relaxation, 0.06 eV is the correction for the cell's size, mostly for the ions' polarisation beyond it. The motion and its forces are only those within the cell. By the forces that set off that motion, the phonons' mean energy is 42 meV, and so the Huang–Rhys factor is 6.1. That makes the band 0.24 eV wide at half its height in the cold, and 0.30 eV at 300 K. The two states' parabolas cross 0.99 eV up, which is the classical barrier to capture without light. Any error in HSE06's gap passes into these energies. Stiff modes rule the phonons' mean energy, so the Huang–Rhys factor is a lower bound. This hybrid's light, as it's calculated here, wasn't checked against measurement.", "The level (0/−1) lies so near the conduction-band bottom that the charge −1 may not be stable. HSE06 often makes so wide a gap too narrow, by a few tenths of an eV or, in the widest, by over 2 eV, so levels may lie further from one edge or both than is given, and one just inside the true gap may be missed."], "on DD-RSH-CAM": ["Our DFT code then relaxed the perfect cell and five of the defect's structures in DD-RSH-CAM, on the same lattice. The perfect cell's atoms hardly moved. The valence-band top and the gap of 2.55 eV are DD-RSH-CAM's by our DFT code for the crystal's own cell, whose atoms were relaxed likewise, but on a k-mesh and with its symmetry kept. That hardly changed the gap. DD-RSH-CAM's share of exact exchange falls from 100% at short range to 13% at long range, which is the inverse of the crystal's electronic permittivity, and is half way between at 0.4 Å.", "At each structure's end our DFT code searched for a lower electronic state, with the net spin free. The atoms were held in that search, so it can miss a state that is lower only once they have moved. For the states that count it found none more than 0.03 eV lower.", "With r²SCAN, VASP also relaxed the states that are stable or nearly so in a larger supercell, of 96 atoms whose images lie 13.7 Å apart, and corrected them likewise. That changed their energies by +0.01 eV at +2, −0.04 eV at +1, −0.07 eV at 0, −0.08 eV at −1 and −0.02 eV at −2. DD-RSH-CAM wasn't run in that cell, and its energies at those charges are given the same changes. Any other charge takes the change of the nearest one that was repeated.", "Counting from the valence-band top, the study from r²SCAN's energies, in HSE06's gap of 2.4 eV, has (+2/+1) at 1.17 eV; (+1/0) at 1.66 eV; (0/−1) at 2.40 eV.", "At a charge of +2, it has 4 P at 2.50 Å, where In had 4 P at 2.52 Å. At a charge of +1, with one unpaired electron and 67% of the atoms' spin on four P and one Sb, it has 4 P at 2.57 Å, where In had 4 P at 2.52 Å. At a charge of 0, it has 4 P at 2.64 Å, where In had 4 P at 2.52 Å. At a charge of −1, with one unpaired electron and 35% of the atoms' spin on one Sb and one P, it has 4 P at 2.57 to 3.09 Å, where In had 4 P at 2.52 Å, and lies 0.9 Å off the site.", "The defect's own relaxation in DD-RSH-CAM gained 0.00 eV at +2, 0.01 eV at +1, 0.01 eV at 0, 0.02 eV at −1 and 0.01 eV at −2.", "Of that relaxation, 0.06 eV is the correction for the cell's size, mostly for the ions' polarisation beyond it. The motion and its forces are only those within the cell. By the forces that set off that motion, the phonons' mean energy is 42 meV, and so the Huang–Rhys factor is 5.7. That makes the band 0.24 eV wide at half its height in the cold, and 0.29 eV at 300 K. The two states' parabolas cross 1.4 eV up, which is the classical barrier to capture without light. Any error in DD-RSH-CAM's gap passes into these energies. Stiff modes rule the phonons' mean energy, so the Huang–Rhys factor is a lower bound. This hybrid's light, as it's calculated here, wasn't checked against measurement."]}, "run_times": ["HSE06 single point, with a search for lower states, in our DFT code, 2 runs (48 atoms): 27 to 54 s each on 8 vCPUs (AMD EPYC).", "HSE06 relaxation, with a search for lower states, in our DFT code, 6 runs (48 atoms): 34 to 280 s each on 8 vCPUs (AMD EPYC, Intel Xeon).", "HSE06 band edges of the host in our DFT code, 2 runs (8 atoms): 5 to 9 s each on 16 vCPUs (AMD EPYC).", "HSE06 relaxation of the host's own cell in our DFT code (8 atoms): 13 s on 8 vCPUs (AMD EPYC).", "DD-RSH-CAM single point, with a search for lower states, in our DFT code, 2 runs (48 atoms): 67 to 100 s each on 8 vCPUs (AMD EPYC, Intel Xeon).", "DD-RSH-CAM relaxation, with a search for lower states, in our DFT code, 6 runs (48 atoms): 33 to 566 s each on 8 vCPUs (AMD EPYC, Intel Xeon).", "DD-RSH-CAM band edges of the host in our DFT code, 2 runs (8 atoms): 6 to 10 s each on 16 vCPUs (AMD EPYC).", "DD-RSH-CAM relaxation of the host's own cell in our DFT code (8 atoms): 36 s on 8 vCPUs (Intel Xeon).", "HSE06 single point of a reference in our DFT code, 2 runs (1 to 2 atoms): 15 to 18 s each on 8 vCPUs (AMD EPYC).", "r²SCAN single point, with a search for lower states, in our DFT code, 5 runs (48 atoms): 22 to 73 s each on 8 vCPUs (AMD EPYC, Intel Xeon).", "r²SCAN single point of a reference in our DFT code, 2 runs (1 to 2 atoms): 4 to 6 s each on 8 vCPUs (AMD EPYC, Intel Xeon).", "G₀W₀ of the host in our DFT code (8 atoms): 8 s on 16 vCPUs (Intel Xeon).", "G₀W₀ of a doped supercell in our DFT code, 2 runs (48 atoms): 28 to 39 s each on 16 vCPUs (AMD EPYC, Intel Xeon)."]}